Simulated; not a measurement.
{"formula": "Sc6MnNi5", "space_group": "Pmma", "property": "magnetic ground state among collinear orders", "method": {"name": "r²SCAN", "program": "dft", "known_error": "On metals of V to Ni other than oxides and halides in our tests, it told rightly whether a magnet has a net moment or is an antiferromagnet in 82 of 96, made strong magnets' net moments 14% too large on average, and gave moments to 13 of 22 that have no magnetic order. Its competing phases and elements may have used any of our builds. Put on one zero, their energies agreed within 0.13 meV per atom in nine of ten, but about one magnetic run in fifty ended in another state."}, "notes": ["The moments are spins alone, and a site's is that within a sphere whose radius is about 0.4 of its atom's shortest bond.", "A label such as Sc3 counts that element's sites, in the structure's order.", "Plain r²SCAN's moments in the antiferromagnetic metals that we tested were about right where the measured ones are large, but 1 to 2 μB too high where those are about 2 μB or less. Plain r²SCAN also gives moments, small or large, to many metals that have no magnetic order."], "caution": "Some of these results are doubtful; see the notes after them.", "values": {"magnetic_order": "antiferromagnetic", "kind_of_order_is_decided_in_this_method": true, "net_moment_μB_per_formula_unit": 0.0, "site_moments_μB": {"Sc3": [0.06, -0.06], "Sc1": [0.06, -0.06], "Mn": [3.9, -3.9], "Ni3": [0.34, -0.34], "Ni2": [0.26, -0.26], "Ni1": [0.43, -0.43], "Ni5": [0.11, -0.11], "Ni4": [0.1, -0.1]}, "list_of_orders": [{"order": "parallel spins", "energy_meV_per_magnetic_atom": 0}, {"order": "the ground state's order (spins opposed in none of the Mn–Mn pairs at 4.49 Å, none at 6.43 Å and half at 7.11 Å)", "energy_meV_per_magnetic_atom": 25}, {"order": "spins opposed in none of the Mn–Mn pairs at 4.49 Å, none at 6.43 Å and all at 7.11 Å", "energy_meV_per_magnetic_atom": 34}, {"order": "spins opposed in none of the Mn–Mn pairs at 4.49 Å, all at 6.43 Å and none at 7.11 Å", "energy_meV_per_magnetic_atom": 34}, {"order": "spins opposed in all of the Mn–Mn pairs at 4.49 Å, none at 6.43 Å and half at 7.11 Å", "energy_meV_per_magnetic_atom": 60}]}, "structure": {"cell": {"a": 4.493, "b": 6.384, "c": 13.58}, "sites": [["Sc", "4k", 0.25, 0.2532, 0.0775], ["Sc", "4k", 0.25, 0.256, 0.421], ["Sc", "4k", 0.25, 0.2642, 0.7482], ["Mn", "2e", 0.25, 0, 0.2472], ["Ni", "2e", 0.25, 0, 0.5877], ["Ni", "2e", 0.25, 0, 0.8959], ["Ni", "2f", 0.25, 0.5, 0.2479], ["Ni", "2f", 0.25, 0.5, 0.5802], ["Ni", "2f", 0.25, 0.5, 0.9154]], "relaxed_in": "r²SCAN", "starting_structure": "a calculated one from the Alexandria database"}, "ground_state": {"method": "r²SCAN", "program": "dft", "energy_above_hull_meV_per_atom": 40}, "notes_on_the_results": {"notes": ["By their coarse meshes of k-points, the list's energies can be several meV off.", "The crystal's relaxation began in space group Cmmm with 12 atoms in the primitive cell, and didn't keep that symmetry.", "Spins are parallel out to 6.38 Å, and opposed in all of the Mn–Mn pairs at 7.08 Å and in none at 7.22 Å. The spins form (001) layers 6.7 to 6.9 Å apart, two up and two down.", "This is the lowest state found from eight collinear starts. The list's distances and energies, per Mn, are from rougher runs with fewer k-points, on the structure relaxed from parallel spins. With the two compared states relaxed and with the full k-points, this state lies 9.0 meV per Mn below parallel spins. The list leaves out further states, from +87 up.", "This order ends lower than in the list, after a relaxation that shifts atoms by up to 0.16 Å."]}}